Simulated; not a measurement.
{"title": "On Pt(111) with an adatom, one Pt atom takes 2 Cl and then 2 NH₃", "sort": "ligands on a metal's adatom", "process": "A model of a step in thermal atomic layer etching. Materials and reagents are varied systematically, so this pair needn't be a known or workable etch.", "surface": "Pt(111) with an adatom. The reacting atom is the added Pt. It starts with 3 Pt as neighbours.", "notation": "Each energy is that of its equation's right side less the left, so it's negative where energy is released. What isn't in square brackets is a gas.", "series": [{"series": "On metals with an adatom, a metal atom takes 2 Cl and then 2 NH₃", "what_changes": "the surface", "here": "Pt(111) with an adatom"}, {"series": "On a face-centred cubic metal's (111) face with an adatom, a metal atom takes 2 Cl and then 2 NH₃", "what_changes": "the metal", "here": "Pt"}, {"series": "On Pt(111) with an adatom, one Pt atom takes 2 Cl and then 2 of a neutral base", "what_changes": "the ligand", "here": "NH₃"}, {"series": "On Pt(111) with an adatom, one Pt atom takes 2 Cl and then one NH₃ after another", "what_changes": "their number", "here": 2}], "method": {"slab": "The slab was cut from the crystal at r²SCAN+rVV10's lattice, with 3 atomic layers, of which the lowest is held at the bulk's places. One further atom sits where the crystal would go on. For this record DFT relaxed all but the 25 held atoms of the slab's 76 (Pt₇₆), in a periodic cell of 13.88 by 13.88 Å at 60° (1.67 nm²) that is 27.5 Å high.", "dft": "Plane-wave PAW DFT in our DFT code, with a cutoff of 570 eV (around which the plane waves fade out), a 3×3 mesh of k-points centred on Γ, Gaussian smearing of 0.1 eV and a dipole correction. Each gas is one molecule in a box, at the same cutoff. Structures were converged on r²SCAN+rVV10's own forces, to 0.03 eV/Å unless a doubt says otherwise, by our optimiser, in which a learned potential only chooses the next point. Each energy is then a single point with a search for lower electronic states, magnetic ones included. The values in rev-vdW-DF2 and RPBE are such single points on r²SCAN+rVV10's structures, and not those methods' own minima or saddles. RPBE has no dispersion term, so can put a state that dispersion binds, as it does a large adsorbed molecule, far too high.", "search": "Each changed surface was searched with the potential PET-MAD-S 1.6, learned from r²SCAN without spin, with D3(BJ) added, in 144 relaxations from random starts, short hot dynamics and ligands placed anew. The lowest forms were then annealed and ranked again by a second learned potential, for further starts. Only forms in which every ligand is whole and bonded to the reacting atom, and no other metal atom has moved by over 1.6 Å, were counted. Each ligand also had to be no more than 0.3 Å further from the adatom than from the terrace. Molecules' shapes and spins were searched with the learned potential OrbMol-v2. DFT relaxed the lowest one or few of each, and its own lowest is given. A lower form may exist.", "crystal": "The bulk crystal is Pt in the space group Fm-3m, relaxed in r²SCAN+rVV10, with a 20×20×20 mesh of k-points."}, "known_errors": ["This sort of step hasn't been checked against measurements on surfaces.", "A search with twice the effort and another seed led DFT to a form of one of the changed surfaces over 0.1 eV lower in 11 of 46 repeated cases (by up to 1.33 eV). Those repeats were made without any deeper search. On halides, slabs with 1.5 to 2.1 times the atoms changed 12 cases' energies by 0.076 eV on average (2.1% of their mean size), and by at most 0.22. VASP, on the same structures and where it found the same total moments, changed 26 cases' energies by 0.035 eV on average (1.3% of their mean size), and by at most 0.18. A finer k-mesh changed 24 cases' energies by 0.007 eV on average (0.2% of their mean size), and by at most 0.08.", "Molecules and crystals passed our check of the changes between like cases, against measured or tabulated enthalpies, which include the vibrations that these energies lack. r²SCAN+rVV10's mean errors, with their shares of the enthalpies' mean size, were 0.17 eV (5%) for 19 sublimations of halides, 0.10 eV (9%) for 13 gaseous dimers and adducts, 0.31 eV (33%) for 9 gas reactions that each exchange two to four F for Cl (half of it from InF₃ alone) and 0.33 eV (35%) for 4 reactions that form gaseous acetylacetonates. In the first two groups its values mostly lie above the enthalpies. On r²SCAN+rVV10's structures the four shares were 4, 8, 50 and 52% in HSE06-D3(BJ); 11, 10, 39 and 46% in rev-vdW-DF2; 43, 42, 41 and 53% in RPBE; 4, 5, 35 and 24% in ωB97M-V.", "Energies are electronic ones, extrapolated to no smearing, with no zero-point, thermal or entropy terms and no spin–orbit coupling. They hold for this slab and coverage, and the slab's size wasn't varied for this case.", "These are differences between minima. No barrier was calculated, nor any decomposition of the ligands, and each gas is the one written molecule, though some would condense or form larger ones."], "doubts": ["Some of these results are doubtful; see the notes after them."], "values": [{"quantity": "energy to take up the last ligand", "definition": "[the surface with 2 Cl and 1 NH₃ on its Pt atom] + NH₃ → [the surface with 2 Cl and 2 NH₃ on its Pt atom]", "eV": {"r²SCAN+rVV10": -0.81, "rev-vdW-DF2": -0.77, "RPBE": -0.19}, "agreement": "The 2 methods with dispersion agree on the sign, and span 0.04 eV, or 5% of r²SCAN+rVV10's value. RPBE, without dispersion, has the same sign as r²SCAN+rVV10."}, {"quantity": "energy for the atom to leave with its ligands", "definition": "[the surface with 2 Cl and 2 NH₃ on its Pt atom] → [the surface without its Pt atom] + PtCl₂(NH₃)₂", "eV": {"r²SCAN+rVV10": 2.55, "rev-vdW-DF2": 2.32, "RPBE": 0.44}, "agreement": "The 2 methods with dispersion agree on the sign, and span 0.23 eV, or 9% of r²SCAN+rVV10's value. RPBE, without dispersion, has the same sign as r²SCAN+rVV10."}, {"quantity": "energy of the whole removal from this site", "definition": "[the starting surface] + 2 HCl + 2 NH₃ → [the surface without its Pt atom] + PtCl₂(NH₃)₂ + H₂", "eV": {"r²SCAN+rVV10": -1.84, "rev-vdW-DF2": -1.76, "RPBE": -1.61}, "agreement": "The 2 methods with dispersion agree on the sign, and span 0.08 eV, or 4% of r²SCAN+rVV10's value. RPBE, without dispersion, has the same sign as r²SCAN+rVV10."}, {"quantity": "energy of the whole removal from the bulk crystal", "definition": "[one Pt atom's share of the bulk crystal] + 2 HCl + 2 NH₃ → PtCl₂(NH₃)₂ + H₂", "eV": {"r²SCAN+rVV10": -0.77, "rev-vdW-DF2": -0.72, "RPBE": -0.69}, "agreement": "The 2 methods with dispersion agree on the sign, and span 0.05 eV, or 6% of r²SCAN+rVV10's value. RPBE, without dispersion, has the same sign as r²SCAN+rVV10."}], "notes": ["In the search for the surface with 2 Cl and 1 NH₃ on its Pt atom, the learned potential met a form 0.22 eV below its own lowest, in which a ligand was no longer bonded to the reacting atom, and which DFT didn't calculate. That form was passed over, so the state may be metastable.", "In the search for the surface with 2 Cl and 2 NH₃ on its Pt atom, the learned potential met a form 0.23 eV below its own lowest, in which a ligand was no longer bonded to the reacting atom, and which DFT didn't calculate. That form was passed over, so the state may be metastable.", "In rev-vdW-DF2 the atoms' moments differ much from r²SCAN+rVV10's in the starting surface, the surface with 2 Cl and 1 NH₃ on its Pt atom, the surface with 2 Cl and 2 NH₃ on its Pt atom and the surface without its Pt atom.", "In RPBE the atoms' moments differ much from r²SCAN+rVV10's in the starting surface, the surface with 2 Cl and 1 NH₃ on its Pt atom, the surface with 2 Cl and 2 NH₃ on its Pt atom and the surface without its Pt atom."], "states": {"about": "All of these are r²SCAN+rVV10's, unless a key names another method. An atom's number is its place in the cell, and a bonded neighbour is any atom within about 1.3 times the sum of the covalent radii. Atoms' moments are Hirshfeld's. Where a molecule has no bound empty level, its LUMO is a state of its box. A d band's centre is taken from 10 eV below the Fermi level to 5 eV above. The dipole is the whole cell's, and is positive where its positive end is on top. Numbers differ from state to state. Positions are those of the reacting atom, its ligands and their bonded neighbours, or of the atoms around a vacancy, with the vacuum along +z.", "each": [{"state": "the starting surface", "formula": "Pt₇₆", "bonded_neighbours_Å": {"Pt76": "Pt68 2.53, Pt64 2.53, Pt63 2.53"}, "bonds_that_tie_it_to_the_surface_Å": {"Pt76": [2.53, 2.53, 2.53]}, "bader_charges_e": {"Pt76": -0.01}, "moments_muB": {"cell": 18.88, "Pt76": 0.04}, "work_function_eV": 5.66, "d_band_centres_from_the_fermi_level_eV": {"Pt76": -1.96}, "cell's_moment_by_method_muB": {"r²SCAN+rVV10": 18.9, "rev-vdW-DF2": 0.0, "RPBE": 10.0}, "dipole_e_Å": 0.25, "positions_Å": "Pt63 8.20 4.73 10.57; Pt64 11.23 4.73 10.57; Pt68 9.71 7.35 10.57; Pt76 9.71 5.61 12.40"}, {"state": "the surface with 2 Cl and 1 NH₃ on its Pt atom", "formula": "Pt₇₆NH₃Cl₂", "other_starts_relaxed_by_dft_lie_higher_by_eV": [0.11, 0.16], "bonded_neighbours_Å": {"Pt76": "N78 2.13, Pt68 2.51, Pt63 2.57, Pt64 2.57, Cl77 2.56, Cl82 2.56"}, "bonds_that_tie_it_to_the_surface_Å": {"Pt76": [2.51, 2.57, 2.57]}, "ligands'_bonds_to_metal_atoms_Å": ["Cl: Cl77–Pt67 2.37, Cl77–Pt76 2.56", "NH₃: N78–Pt76 2.13", "Cl: Cl82–Pt69 2.37, Cl82–Pt76 2.56"], "rise_from_its_starting_place_Å": 0.02, "bader_charges_e": {"Pt76": 0.39, "Cl77": -0.37, "N78": -1.02, "Cl82": -0.37, "sum over the ligands": -0.51}, "moments_muB": {"cell": 14.24, "Pt76": -0.02, "Cl77": 0.0, "N78": 0.0, "Cl82": 0.0}, "work_function_eV": 5.06, "d_band_centres_from_the_fermi_level_eV": {"Pt76": -2.56}, "dipole_e_Å": 0.7}, {"state": "the surface with 2 Cl and 2 NH₃ on its Pt atom", "formula": "Pt₇₆N₂H₆Cl₂", "other_starts_relaxed_by_dft_lie_higher_by_eV": [0.0, 0.03, 0.07], "bonded_neighbours_Å": {"Pt76": "N83 2.06, N78 2.06, Cl77 2.30, Cl82 2.30, Pt63 2.82"}, "bonds_that_tie_it_to_the_surface_Å": {"Pt76": [2.82]}, "ligands'_bonds_to_metal_atoms_Å": ["Cl: Cl77–Pt68 2.40, Cl77–Pt76 2.30", "NH₃: N78–Pt76 2.06", "Cl: Cl82–Pt64 2.40, Cl82–Pt76 2.30", "NH₃: N83–Pt76 2.06"], "rise_from_its_starting_place_Å": 0.94, "bader_charges_e": {"Pt76": 0.7, "Cl77": -0.35, "N78": -1.03, "Cl82": -0.35, "N83": -1.03, "sum over the ligands": -0.24}, "moments_muB": {"cell": 17.0, "Pt76": 0.06, "Cl77": 0.01, "N78": 0.0, "Cl82": 0.01, "N83": 0.0}, "work_function_eV": 4.47, "d_band_centres_from_the_fermi_level_eV": {"Pt76": -3.25}, "cell's_moment_by_method_muB": {"r²SCAN+rVV10": 17.0, "rev-vdW-DF2": 0.0, "RPBE": 0.0}, "dipole_e_Å": 1.26, "positions_Å": "Pt63 8.65 4.99 10.58; Pt64 11.50 4.98 10.67; Pt68 10.06 7.46 10.67; Pt76 9.17 5.29 13.33; Cl77 9.77 7.50 13.06; N78 8.68 3.31 13.59; H79 8.03 3.01 12.84; H80 8.29 3.07 14.50; H81 9.52 2.74 13.44; Cl82 11.38 4.71 13.06; N83 7.20 5.86 13.59; H84 6.62 5.44 12.84; H85 7.14 6.87 13.45; H86 6.80 5.64 14.50"}, {"state": "NH₃", "formula": "NH₃", "bader_charges_e": {"N1": -1.05}}, {"state": "the surface without its Pt atom", "formula": "Pt₇₅", "moments_muB": {"cell": 24.62}, "work_function_eV": 5.77, "dipole_e_Å": 0.0}, {"state": "PtCl₂(NH₃)₂", "formula": "PtN₂H₆Cl₂", "bonded_neighbours_Å": {"Pt1": "N4 2.03, N8 2.03, Cl2 2.30, Cl3 2.30"}, "bader_charges_e": {"Pt1": 0.63, "Cl2": -0.57, "Cl3": -0.57, "N4": -1.01, "N8": -1.01}, "homo_lumo_gap_eV": {"r²SCAN+rVV10": 3.27}, "positions_Å": "Pt1 9.00 7.99 7.99; Cl2 7.79 9.65 6.96; Cl3 10.21 6.33 9.01; N4 10.46 9.34 8.41; H5 10.44 9.58 9.40; H6 10.31 10.18 7.87; H7 11.37 8.95 8.21; N8 7.54 6.64 7.56; H9 7.64 5.83 8.16; H10 7.61 6.34 6.59; H11 6.62 7.06 7.68"}, {"state": "HCl", "formula": "HCl", "bonded_neighbours_Å": {"H1": "Cl2 1.28"}, "bader_charges_e": {"H1": 0.29, "Cl2": -0.29}}, {"state": "H₂", "formula": "H₂", "bonded_neighbours_Å": {"H1": "H2 0.74"}, "bader_charges_e": {"H1": 0.0, "H2": 0.0}}]}, "notes_on_the_results": {"doubts": ["r²SCAN+rVV10 makes this slab of a nonmagnetic metal magnetic, with up to 25 μB a cell. That is probably an artefact, and its energies include the changes in it.", "The program warned of the electronic state or energy of the surface with 2 Cl and 1 NH₃ on its Pt atom (unconfirmed state).", "The program warned of the electronic state or energy of the surface with 2 Cl and 2 NH₃ on its Pt atom (unconfirmed state)."]}, "run_times": ["r²SCAN+rVV10 relaxation in our DFT code, with the learned potential PET-MAD choosing the steps, 18 runs (75 to 86 atoms): 148 to 1,456 s each on 32 vCPUs (AMD EPYC).", "r²SCAN+rVV10 single point in our DFT code, with a search for lower electronic states, 18 runs (75 to 86 atoms): 586 to 3,972 s each on 32 vCPUs (AMD EPYC, Intel Xeon).", "rev-vdW-DF2 single point in our DFT code, with a search for lower electronic states, 4 runs (75 to 86 atoms): 331 to 696 s each on 32 vCPUs (AMD EPYC).", "RPBE single point in our DFT code, with a search for lower electronic states, 4 runs (75 to 86 atoms): 261 to 835 s each on 32 vCPUs (AMD EPYC).", "search for low forms with the learned potential PET-MAD and D3(BJ), 5 runs (75 to 86 atoms): 1,010 to 1,536 s each on 16 vCPUs (AMD EPYC).", "anneals by molecular dynamics, and relaxations with a learned potential, and not DFT, 3 runs (75 to 86 atoms): 102 to 174 s each on one shared H100.", "search for a molecule's low forms with the learned potential OrbMol-v2, 4 runs (2 to 11 atoms): 9 to 52 s each on 8 vCPUs (AMD EPYC).", "r²SCAN+rVV10 relaxation of a molecule in our DFT code, with the learned potential OrbMol-v2 choosing the steps, 4 runs (2 to 11 atoms): 10 to 37 s each on 16 vCPUs (AMD EPYC).", "r²SCAN+rVV10 single point of a molecule in our DFT code, with a search for lower electronic states, 4 runs (2 to 11 atoms): 36 to 72 s each on 8 vCPUs (AMD EPYC).", "rev-vdW-DF2 single point of a molecule in our DFT code, with a search for lower electronic states, 4 runs (2 to 11 atoms): 16 to 30 s each on 8 vCPUs (AMD EPYC).", "RPBE single point of a molecule in our DFT code, with a search for lower electronic states, 4 runs (2 to 11 atoms): 8 to 16 s each on 8 vCPUs (AMD EPYC).", "r²SCAN+rVV10 single point of the bulk crystal in our DFT code, with a search for lower electronic states (1 atoms): 10 s on 16 vCPUs (AMD EPYC).", "rev-vdW-DF2 single point of the bulk crystal in our DFT code, with a search for lower electronic states (1 atoms): 7 s on 16 vCPUs (AMD EPYC).", "RPBE single point of the bulk crystal in our DFT code, with a search for lower electronic states (1 atoms): 6 s on 16 vCPUs (AMD EPYC)."]}